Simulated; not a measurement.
{"formula": "V2MnIr2CuAl2", "space_group": "P-4m2", "property": "orbital make-up of the electronic states", "method": {"name": "r²SCAN, with Löwdin's projections of the states", "program": "our DFT code", "known_error": "In our tests on 61 crystals, our DFT code and VASP agreed within 0.05 eV on a centre and 1 point on a share nine times in ten, but another choice of orbitals often changes a share by 10 to 60% of itself, and typically moves a centre by 0.1 eV, or by 0.3 for an early metal's d and 0.7 for a metal's p."}, "notes": ["Our DFT code projects the states on free atoms' orbitals, made orthogonal by Löwdin's method, and our own script averages over energy, so counts and shares are approximate.", "A shell's centre is the mean energy of the middle 80% of its filled states, over all its element's atoms, and its marks are the means around their 10% and 90% points. Its count includes its share of the bonds, so a formally empty shell has one too.", "Energies are from the Fermi level, and states are counted down to −12 eV, or −17 for V 3d and Al 3p. A shell may have gaps between its marks, so its centre is a mean and needn't be a level. Weight in a distant band can pull a mark far out, and the centre too.", "Densities of states are of both spins, and are converged to about 5%, except beside narrow peaks and in dips. Those at the Fermi level are averaged over about 0.1 eV, so beside a steep edge they take in its tail.", "The rest of the states lies in shells that aren't named, such as most elements' outer s, or in no orbital, as between the atoms. Most metals' empty p shells aren't projected on, so their neighbours' counts and shares take in part of that weight.", "These states are calculated without spin–orbit coupling, which would split Ir 5d.", "The remaining notes are on the crystal's structure and ground state.", "r²SCAN can give a metal moments that are too large, or that the real one lacks, and can choose the wrong order."], "structure": {"cell": {"a": 4.236, "c": 5.968}, "sites": [["V", "2g", 0, 0.5, 0.2452], ["Mn", "1a", 0, 0, 0], ["Ir", "1b", 0.5, 0.5, 0], ["Ir", "1d", 0, 0, 0.5], ["Cu", "1c", 0.5, 0.5, 0.5], ["Al", "2g", 0, 0.5, 0.7424]], "relaxed_in": "r²SCAN", "starting_structure": "a calculated one from the Open Quantum Materials Database"}, "values": {"filled_shells": {"V 3d": {"electrons_per_atom": 3.9, "centre_eV": -2.39, "lower_mark_eV": -5.3, "upper_mark_eV": -0.4}, "Mn 3d": {"electrons_per_atom": 5.8, "centre_eV": -2.5, "lower_mark_eV": -4.7, "upper_mark_eV": -0.6}, "Ir 5d": {"electrons_per_atom": 8.0, "centre_eV": -3.94, "lower_mark_eV": -5.7, "upper_mark_eV": -1.9}, "Cu 3d": {"electrons_per_atom": 9.7, "centre_eV": -3.59, "lower_mark_eV": -4.9, "upper_mark_eV": -2.2}, "Al 3p": {"electrons_per_atom": 2.6, "centre_eV": -4.15, "lower_mark_eV": -7.0, "upper_mark_eV": -1.1}}, "states_at_the_fermi_level_per_eV_per_atom": 0.42, "mean_states_per_eV_per_atom_in_ranges_from_the_fermi_level": {"−1.5 to 0 eV": 0.62, "−0.3 to 0 eV": 0.6, "0 to 0.3 eV": 0.48, "0 to 1.5 eV": 1.01}, "shares_at_the_fermi_level_percent": {"V 3d": 52, "Mn 3d": 18, "Ir 5d": 14, "Al 3p": 8, "Cu 3d": 2, "the rest": 6}, "states_at_the_fermi_level_per_eV_per_atom_of_its_element": {"V 3d": 0.87, "Mn 3d": 0.61, "Ir 5d": 0.23, "Cu 3d": 0.079, "Al 3p": 0.13}}, "ground_state": {"method": "r²SCAN", "program": "our DFT code", "energy_above_hull_meV_per_atom": 88, "magnetic_order": "antiferromagnetic"}, "notes_on_the_results": {"notes": ["Within 1.5 eV of the Fermi level the density of states, per eV and atom and averaged over about 0.1 eV, is highest (1.64) at +1.20 eV. It stays above half of that from +0.58 to +1.38 eV. Within 1.5 eV of the Fermi level it is lowest (0.38) at +0.05 eV."]}, "run_times": {"this_property": ["Our DFT code, r²SCAN single point with density of states (16 atoms, 6×6×6 k-mesh, 11×11×11 k-mesh for the density of states, spin-polarised): 2.4 min on 16 vCPUs (Intel Xeon)."]}}